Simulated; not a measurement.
{"formula": "Sc4AuC2S", "space_group": "P-6m2", "property": "orbital make-up of the electronic states", "method": {"name": "r²SCAN, with Löwdin's projections of the states", "program": "our DFT code", "known_error": "In our tests on 61 crystals, our DFT code and VASP agreed within 0.05 eV on a centre and 1 point on a share nine times in ten, but another choice of orbitals often changes a share by 10 to 60% of itself, and typically moves a centre by 0.1 eV, or by 0.3 for an early metal's d and 0.7 for a metal's p."}, "notes": ["Our DFT code projects the states on free atoms' orbitals, made orthogonal by Löwdin's method, and our own script averages over energy, so counts and shares are approximate.", "A shell's centre is the mean energy of the middle 80% of its filled states, over all its element's atoms, and its marks are the means around their 10% and 90% points. Its count includes its share of the bonds, so a formally empty shell has one too.", "Energies are from the Fermi level, and states are counted down to −12 eV, or −17 for Sc 3d, C 2p and S 3p. A shell may have gaps between its marks, so its centre is a mean and needn't be a level. Weight in a distant band can pull a mark far out, and the centre too.", "Densities of states are of both spins, and are converged to about 5%, except beside narrow peaks and in dips. Those at the Fermi level are averaged over about 0.1 eV, so beside a steep edge they take in its tail.", "The rest of the states lies in shells that aren't named, such as most elements' outer s, or in no orbital, as between the atoms. Most metals' empty p shells aren't projected on, so their neighbours' counts and shares take in part of that weight.", "The d shell of Sc is wide enough to take in part of the neighbours' states, so its weight in the filled states and at the Fermi level can be too high.", "These states are calculated without spin–orbit coupling, which would split Au 5d."], "caution": "The crystal's structure or ground state is in some doubt; see the notes after the results.", "values": {"filled_shells": {"Sc 3d": {"electrons_per_atom": 1.7, "centre_eV": -2.86, "lower_mark_eV": null, "upper_mark_eV": -0.8}, "Au 5d": {"electrons_per_atom": 9.7, "centre_eV": -4.98, "lower_mark_eV": -5.6, "upper_mark_eV": -3.9}, "C 2p": {"electrons_per_atom": 3.5, "centre_eV": -2.14, "lower_mark_eV": -3.4, "upper_mark_eV": -1.5}, "S 3p": {"electrons_per_atom": 4.8, "centre_eV": -4.19, "lower_mark_eV": -5.6, "upper_mark_eV": -2.4}}, "states_at_the_fermi_level_per_eV_per_atom": 0.29, "mean_states_per_eV_per_atom_in_ranges_from_the_fermi_level": {"−1.5 to 0 eV": 0.17, "−0.3 to 0 eV": 0.33, "0 to 0.3 eV": 0.35, "0 to 1.5 eV": 0.48}, "shares_at_the_fermi_level_percent": {"Sc 3d": 70, "C 2p": 5, "Au 5d": 1, "S 3p": 1, "the rest": 23}, "states_at_the_fermi_level_per_eV_per_atom_of_its_element": {"Sc 3d": 0.41, "Au 5d": 0.034, "C 2p": 0.056, "S 3p": 0.017}}, "structure": {"cell": {"a": 3.428, "c": 12.628}, "sites": [["Sc", "2g", 0, 0, 0.3609], ["Sc", "2h", "1/3", "2/3", 0.1694], ["Au", "1a", 0, 0, 0], ["C", "2i", "2/3", "1/3", 0.2626], ["S", "1d", "1/3", "2/3", 0.5]], "relaxed_in": "r²SCAN", "starting_structure": "a calculated one from the Open Quantum Materials Database"}, "ground_state": {"method": "r²SCAN", "program": "our DFT code", "energy_above_hull_meV_per_atom": 19, "magnetic_order": "ferromagnetic", "kind_of_order_is_decided_in_this_method": false}, "notes_on_the_results": {"notes": ["Part of Sc 3d lies far down, among the s bands, which pull its lower mark down to −7.9 eV, so that isn't given as a value.", "Within 1.5 eV of the Fermi level the density of states, per eV and atom and averaged over about 0.1 eV, is highest (0.92) at the lower end of that range. Within 1.5 eV of the Fermi level it is lowest (0.002) at −0.75 eV.", "The remaining notes are on the crystal's structure and ground state.", "The magnetic order is undecided, since a rougher run with opposed spins, which are slight within the atomic spheres, ended near or below parallel spins and wasn't followed up. DFT often gives a metal weak moments that the real one lacks, so this one's may not be real."]}, "run_times": {"this_property": ["Our DFT code, r²SCAN single point with density of states (8 atoms, 432 k-points, 2,904-point k-mesh for the density of states, spin-polarised): 32 s on 16 vCPUs (AMD EPYC)."]}}